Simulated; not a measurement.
{"formula": "CsK2Sc(PO4)2", "space_group": "P-3m1", "property": "relaxed structure and formation energy", "method": {"name": "r²SCAN", "program": "dft", "known_error": "On oxides and halides in our tests, it missed measured formation enthalpies by 0.07 eV per atom and volumes by 1% on average. Its competing phases and elements may have used any of our builds. Put on one zero, their energies agreed within 0.13 meV per atom in nine of ten, but about one magnetic run in fifty ended in another state."}, "notes": ["The hull is built from a list of measured and predicted phases of these elements, in the same method. Most of those were relaxed by a learned potential and then loosely by DFT, which in a few left the potential's cell as it was.", "In our tests the cohesive energies of 22 transition metals missed by 0.4 eV per atom on average, and a compound carries its elements' errors in proportion.", "A label such as O1 counts that element's sites, in the structure's order.", "Our list of phases has no other structure of this formula, so none was compared.", "The gap in r²SCAN is typically 20 to 30% too narrow, by our tests."], "structure": {"cell": {"a": 5.507, "c": 7.863}, "sites": [["Cs", "1a", 0, 0, 0], ["K", "2d", "1/3", "2/3", 0.2563], ["Sc", "1b", 0, 0, 0.5], ["P", "2d", "1/3", "2/3", 0.7201], ["O", "2d", "1/3", "2/3", 0.9125], ["O", "6i", 0.1807, 0.8193, 0.6519]], "relaxed_in": "r²SCAN", "before_relaxation": {"source": "a measured one from the Crystallography Open Database", "space_group": "P-3m1", "cell": {"a": 5.484, "c": 7.916}, "sites": [["Cs", "1a", 0, 0, 0], ["K", "2d", "1/3", "2/3", 0.2334], ["Sc", "1b", 0, 0, 0.5], ["P", "2d", "1/3", "2/3", 0.719], ["O", "2d", "1/3", "2/3", 0.9113], ["O", "6i", 0.1794, 0.8206, 0.6542]]}}, "values": {"formation_energy_eV_per_atom": -2.788, "energy_above_hull_meV_per_atom": 0, "cohesive_energy_eV_per_atom": 5.35, "band_gap_eV": 4.76, "gap_is_direct": false, "least_direct_gap_eV": 4.86, "density_g_per_cm3": 3.59, "volume_Å3_per_atom": 14.75, "magnetic_order": "none", "dimensions_of_bonding": 3, "is_polar": false, "nearest_neighbours_Å": {"P–O": 1.51, "Sc–O": 2.1, "K–O": 2.7, "Cs–O": 3.23}, "neighbours": {"Cs": "12 O (6 at 3.23 and 6 at 3.25 Å)", "K": "7 O (1 at 2.70 and 6 at 2.85 Å) [6 more O at 3.43 to 3.45 Å]", "Sc": "6 O at 2.10 Å [ScO₆ octahedron]", "P": "4 O (1 at 1.51 and 3 at 1.55 Å)", "O1": "1 P at 1.51 Å, 1 K at 2.70 Å and 3 Cs at 3.25 Å", "O2": "1 P at 1.55 Å, 1 Sc at 2.10 Å (P–O–Sc 165°), 2 K at 2.85 Å and 1 Cs at 3.23 Å"}, "shortest_distances_of_other_pairs_Å": {"K–P": 3.18, "K–Sc": 3.71, "Cs–K": 3.76, "Cs–Sc": 3.93}, "lowest_mixture_of_other_formulas": [{"formula": "K3Sc(PO4)2", "space_group": "P-3", "share_of_atoms": 0.667, "formation_energy_eV_per_atom": -2.785, "structure_is_from": "the Materials Project"}, {"formula": "Cs3Sc(PO4)2", "space_group": "P2_1", "share_of_atoms": 0.333, "formation_energy_eV_per_atom": -2.759, "structure_is_by_analogy": true}], "energy_above_that_mixture_meV_per_atom": -12}, "measured": ["Measured at 293 K: a = 5.484 Å and c = 7.916 Å (Efremov et al., Revue de Chimie Minerale 22, 666, 1985; COD 1518089). The relaxed volume is 0.2% larger. In the measured cell, the relaxed fractional coordinates put every atom within 0.19 Å of its measured place.", "Measured: volume 14.72 Å³/atom (293 K, diffraction)."], "notes_on_the_results": {"notes": ["DFT reaches this structure both by itself and after a learned potential has taken the relaxation's first steps. No distortion of lower symmetry was looked for, except any that an order of spins or orbitals brings, so the crystal may be unstable against one.", "Through its 6 O, Sc shares corners with 6 P. Through its 4 O, P shares corners with 3 Sc. That count leaves out Cs and K.", "The formation energy is relative to bcc Cs, bcc K, hcp Sc (ferromagnetic in r²SCAN, unlike the real metal; the moments lower that metal by about 40 meV per Sc atom), black P (measured enthalpies usually start from red P or else from white P, which lies higher) and O₂ molecules.", "The relaxed crystal is itself among the listed phases, one from the Materials Project, and the Materials Project or the COD lists a sample in its space group.", "No moments survive from a start with parallel spins.", "The band gap is indirect, from A to Γ. The least direct gap lies at A."]}, "run_times": {"relaxation_and_ground_state": ["r²SCAN single point, 3 runs (14 atoms): from 6 s (48 k-points, spin-polarised) to 10 s (240 k-points) on 4 vCPUs (AMD EPYC), summing to 23 s.", "r²SCAN relaxation, 2 runs (14 atoms): 12 s (48 k-points, 5 steps) and 13 s (36 k-points, 6 steps) on 4 vCPUs (AMD EPYC).", "r²SCAN single point with band energies, 2 runs (14 atoms, 48 k-points): 9 s (bands at 7 k-points) and 12 s (bands at 39 k-points) on 4 vCPUs (AMD EPYC).", "Together these used 4.6 vCPU-minutes."]}}